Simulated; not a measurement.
{"formula": "Pd3Ge", "space_group": "Immm", "property": "Bader charges", "method": {"name": "r²SCAN, with Bader's analysis of the density", "program": "our DFT code", "known_error": "In our tests on over 100 crystals, our DFT code's and VASP's mean charges of an element differed by 0.01 e in the median, and by about 0.3 e at most, in perchlorates, where our DFT code's match a calculation with all the electrons."}, "notes": ["A Bader charge is not an oxidation state: in a salt it's usually smaller, and in an alloy it also counts how the atoms share the space.", "Our own script averages the atoms' charges, and gives any maximum of the density on a bond between two like atoms of a non-metal or metalloid to those atoms.", "Electrons between the atoms, as in an electride, count as an atom's unless the density has a maximum there."], "caution": "The crystal's structure or ground state is in some doubt; see the notes after the results.", "structure": {"cell": {"a": 3.081, "b": 4.44, "c": 8.751}, "sites": [["Pd", "2a", 0, 0, 0], ["Pd", "4j", 0.5, 0, 0.2819], ["Ge", "2c", 0.5, 0.5, 0]], "relaxed_in": "r²SCAN", "starting_structure": "a calculated one from the Alexandria database"}, "values": {"mean_charges_e": {"Pd": -0.19, "Ge": 0.57}, "mean_basin_volumes_Å3": {"Pd": 15.8, "Ge": 12.5}}, "ground_state": {"method": "r²SCAN", "program": "our DFT code", "energy_above_hull_meV_per_atom": 88, "magnetic_order": "none"}, "notes_on_the_results": {"notes": ["The remaining notes are on the crystal's structure and ground state.", "The crystal lies 88 meV per atom above another structure of this formula, one built by analogy with a form of Pd₃Si, in space group Pnma."]}, "run_times": {"this_property": ["Our DFT code, r²SCAN single point with Bader charges (4 atoms, 3,645 k-points): 36 s on 4 vCPUs (AMD EPYC)."]}}